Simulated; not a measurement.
{"material": "Fm-3m PrH₂(111) on P6₃/mmc Ti₂AlC(0001)", "family": "joints between two conductors", "design": {"substrate": "Ti2AlC", "film": "PrH2", "fit": 1}, "method": "One abrupt interface between two stoichiometric slabs in vacuum, at 0 K, with the film strained to the substrate. Indices are on the axes of each space group's standard setting. Each crystal was relaxed beforehand in r²SCAN+rVV10 in VASP. The learned potential PET-MAD ranked its faces and endings, and with D3 chose the arrangement, and but for magnetic metals and some other magnets set the film's thinning and inner displacements and each slab's far face, which DFT holds as they are. r²SCAN+rVV10 in our DFT code (PAW, 480 eV, dipole correction) relaxed up to 6 Å on each side of the interface, and the same atoms of each slab alone, for up to three pairs of endings. The values are those of the pair with the highest work of separation less the cost of its two cuts, which is the potential's less what the bare slabs gain in DFT.", "check_against_measurements": {"summary": "The works were compared with published values for 30 pairs. The 6 pairs of solid elements, whose values rest on estimated surface energies, were 0.27 J/m² off (root mean square), but the 24 of a metal on a carbide, nitride or boride, mostly measured as liquid drops and then raised by 28% (the median by which the solid metals' calculated surface energies exceed their liquids' measured surface tensions), were 1.3 J/m² too high on average, and their differences hardly beat predicting none (1.15 against 1.26 J/m²). The work functions of 41 faces, nearly all of elements, were 0.31 eV off, and 0.11 eV too low on average. Works between other compounds, and the distance, are unchecked. About a fifth of the library was added after this comparison: most of its magnets, ordered alloys and semimetals, every crystal of over 24 atoms, and those with Pr, Nd or a noble gas.", "properties": {"work of separation": {"bar": "missed, with an error in a change of 1.18 J/m², against a bar of 0.45 and 1.44 for predicting no change", "least_change_taken_as_resolved": "1.45 J/m²"}, "contact potential": {"bar": "missed, with an error in a change of 0.41 eV, against a bar of 0.30 and 0.82 for predicting no change", "least_change_taken_as_resolved": "0.45 eV"}}}, "warnings": ["The 4f electrons of Pr are held in the core, as for a trivalent atom, by pslibrary's PAW files with an added f projector that was set by agreement with VASP.", "Nothing tests how far the two crystals would react in time, or whether this interface could be grown. Other faces, endings or oxygen contents can give very different values."], "caution": "Some of these results are doubtful; see the notes after them.", "substrate": {"formula": "Ti2AlC", "space_group": "P6_3/mmc", "lattice_lengths_A": [3.052, 3.052, 13.682], "face": "(0001)", "cells_in_the_ending": 1, "outer_planes_before_relaxing": "Ti, C at 1.1 Å, Ti at 2.3 Å", "on_the_relaxed_bare_face": "each element's outermost atom lies at a depth of 0.0 Å for Ti, 1.1 Å for C and 4.6 Å for Al", "bare_work_function_eV": 4.82}, "film": {"formula": "PrH2", "space_group": "Fm-3m", "lattice_lengths_A": [5.542, 5.542, 5.542], "face": "(111)", "cells_in_the_ending": 1, "outer_planes_before_relaxing": "H, Pr at 0.8 Å, H at 1.6 Å", "on_the_relaxed_bare_face": "each element's outermost atom lies at a depth of 0.0 Å for H and 0.9 Å for Pr", "note": "The lattice lengths are the unstrained crystal's, and the bare levels the strained film's.", "bare_work_function_eV": 2.76}, "fit": "4 cells of PrH₂(111) on 7 of Ti₂AlC(0001), with [01-1] along [5-4-10], in 56.5 Å² and 104 atoms; the film is strained by +3.0% and +3.0% in the plane and −0.9% along its normal", "values": {"work_of_separation_J_per_m2": 2.51, "shortest_distance_across_A": 2.03, "contact_potential_eV": -2.06}, "standard_errors": {}, "definitions": {"work_of_separation_J_per_m2": "The energy to part the interface into two relaxed slabs, with the film still strained.", "shortest_distance_across_A": "The shortest distance between an atom of the substrate and one of the film.", "contact_potential_eV": "The film's work function less the substrate's, on the bare faces that join."}, "search": ["the learned potential PET-MAD, with D3's dispersion, relaxed 32 placings of 2 pairs of endings, and has a work of separation of 2.43 J/m² for this one", "Ti₂AlC ends, before relaxing and in one cell of its face, in Ti, C at 1.1 Å, Ti at 2.3 Å", "PrH₂ ends, before relaxing and in one cell of its face, in H, Pr at 0.8 Å, H at 1.6 Å", "the potential has no spin, and was given La in place of Pr"], "other_endings": ["in the same DFT with Ti₂AlC ending in Al, Ti at 2.3 Å, which ranks 1.05 J/m² behind: contact potential −1.52 eV and work of separation 1.49 J/m², with a bare work function of 4.28 eV for Ti₂AlC and H–Al nearest across (its joined cell's furthest atom, of H, moved 1.29 Å; less sure, for a rearranged joined cell)"], "bonding": "shortest distance across 2.03 Å (H–Ti, the film's atom first); contacts within 1.17 times their covalent radii and 0.7 Å of both atoms' shortest: H–Ti 17.7 per nm² at 2.03–2.10 Å", "structure": {"cell_A": [[-1.526, 7.929, 0.0], [-6.104, -5.286, 0.0], [0.0, 0.0, 38.4]], "symbols": "Al Ti C Ti Al Ti C Ti Al Ti C Ti Al Ti C Ti Al Ti C Ti Al Ti C Ti Al Ti C Ti Al Ti C Ti Al Ti C Ti Al Ti C Ti Al Ti C Ti Al Ti C Ti Al Ti C Ti Al Ti C Ti H Pr H H Pr H H Pr H H Pr H H Pr H H Pr H H Pr H H Pr H H Pr H H Pr H H Pr H H Pr H H Pr H H Pr H H Pr H H Pr H", "substrate_atoms": 56, "positions_from_the_learned_potential_A": [[-4.57, -0.88, 6.83], [-3.05, -1.76, 9.07], [-4.58, -2.64, 10.23], [-4.58, -0.88, 11.37], [-3.05, -1.76, 13.62], [-4.58, -0.87, 15.89], [-4.58, -2.63, 17.0], [-3.05, -1.76, 18.17], [-6.1, 1.76, 6.83], [-4.58, 0.88, 9.07], [-6.1, -0.0, 10.23], [-6.1, 1.76, 11.37], [-4.58, 0.88, 13.62], [-6.09, 1.75, 15.89], [-6.1, -0.0, 17.04], [-4.58, 0.88, 18.23], [-3.05, 1.76, 6.83], [-1.52, 0.88, 9.07], [-3.05, -0.0, 10.23], [-3.05, 1.76, 11.37], [-1.53, 0.88, 13.62], [-3.06, 1.75, 15.89], [-3.05, -0.0, 17.04], [-1.47, 0.83, 18.13], [-4.57, 4.4, 6.83], [-3.05, 3.52, 9.07], [-4.58, 2.64, 10.23], [-4.58, 4.4, 11.37], [-3.05, 3.52, 13.62], [-4.57, 4.4, 15.87], [-4.57, 2.63, 17.04], [-3.05, 3.52, 18.17], [-6.1, -3.53, 6.83], [-6.1, 3.52, 9.07], [-7.63, 2.64, 10.23], [-6.1, -3.52, 11.37], [-6.1, 3.52, 13.62], [-6.1, -3.53, 15.87], [-7.61, 2.63, 17.0], [-6.08, 3.58, 18.12], [-1.52, 4.4, 6.83], [-6.1, -1.76, 9.07], [-1.52, 2.64, 10.23], [-1.52, 4.4, 11.37], [-6.1, -1.76, 13.62], [-1.53, 4.41, 15.87], [-1.54, 2.63, 17.0], [-6.16, -1.78, 18.13], [-1.52, -0.88, 6.83], [-1.52, 6.17, 9.07], [-3.05, 5.29, 10.23], [-1.52, -0.88, 11.37], [-1.53, 6.17, 13.62], [-1.53, -0.89, 15.87], [-3.05, 5.28, 17.02], [-1.52, 6.16, 18.17], [-6.08, -3.52, 31.57], [-3.03, 5.28, 30.7], [-3.79, -3.09, 30.0], [-3.03, 5.29, 28.35], [-3.79, -3.09, 27.53], [-6.08, -3.53, 26.71], [-3.81, -3.09, 25.07], [-6.09, -3.53, 24.25], [-3.04, 5.29, 23.55], [-6.1, -3.52, 21.83], [-6.03, 2.64, 21.04], [-4.6, 4.4, 19.28], [-3.79, 3.08, 31.57], [-5.32, -1.32, 30.7], [-1.5, 3.52, 30.0], [-5.32, -1.32, 28.35], [-1.5, 3.52, 27.53], [-3.79, 3.08, 26.71], [-1.51, 3.52, 25.07], [-3.8, 3.08, 24.26], [-5.33, -1.32, 23.51], [-3.75, 3.09, 21.85], [-2.33, 1.26, 21.04], [-1.52, 4.38, 19.28], [-6.85, 0.44, 31.57], [-2.26, 1.32, 30.7], [-4.56, 0.87, 30.0], [-2.27, 1.32, 28.35], [-4.56, 0.88, 27.53], [-6.84, 0.44, 26.71], [-4.57, 0.88, 25.07], [-6.85, 0.44, 24.26], [-2.28, 1.32, 23.51], [-6.9, 0.5, 21.85], [-5.37, -1.25, 21.04], [-4.58, 0.89, 20.19], [-3.03, -0.88, 31.57], [-6.08, 2.64, 30.7], [-0.74, -0.45, 30.0], [-6.08, 2.64, 28.35], [-0.74, -0.44, 27.53], [-3.03, -0.88, 26.71], [-0.75, -0.43, 25.07], [-3.04, -0.88, 24.26], [-6.09, 2.64, 23.51], [-3.08, -0.93, 21.85], [-3.05, 5.29, 21.11], [-1.52, -0.88, 19.27]], "relaxed_positions_A": [[-4.57, -0.88, 6.83], [-3.05, -1.76, 9.07], [-4.58, -2.64, 10.23], [-4.58, -0.88, 11.37], [-3.05, -1.76, 13.62], [-4.56, -0.87, 15.92], [-4.57, -2.64, 17.03], [-3.05, -1.77, 18.19], [-6.1, 1.76, 6.83], [-4.58, 0.88, 9.07], [-6.1, -0.0, 10.23], [-6.1, 1.76, 11.37], [-4.58, 0.88, 13.62], [-6.09, 1.75, 15.92], [-6.08, 0.0, 17.07], [-4.57, 0.88, 18.29], [-3.05, 1.76, 6.83], [-1.52, 0.88, 9.07], [-3.05, -0.0, 10.23], [-3.05, 1.76, 11.37], [-1.53, 0.88, 13.62], [-3.05, 1.76, 15.92], [-3.05, 0.0, 17.07], [-1.49, 0.85, 18.15], [-4.57, 4.4, 6.83], [-3.05, 3.52, 9.07], [-4.58, 2.64, 10.23], [-4.58, 4.4, 11.37], [-3.05, 3.52, 13.62], [-4.56, 4.4, 15.9], [-4.57, 2.63, 17.07], [-3.03, 3.52, 18.19], [-6.1, -3.53, 6.83], [-6.1, 3.52, 9.07], [-7.63, 2.64, 10.23], [-6.1, -3.52, 11.37], [-6.1, 3.52, 13.62], [-6.09, -3.53, 15.89], [-7.61, 2.64, 17.03], [-6.08, 3.56, 18.15], [-1.52, 4.4, 6.83], [-6.1, -1.76, 9.07], [-1.52, 2.64, 10.23], [-1.52, 4.4, 11.37], [-6.1, -1.76, 13.62], [-1.52, 4.41, 15.9], [-1.52, 2.63, 17.03], [-6.14, -1.77, 18.15], [-1.52, -0.88, 6.83], [-1.52, 6.17, 9.07], [-3.05, 5.29, 10.23], [-1.52, -0.88, 11.37], [-1.53, 6.17, 13.62], [-1.52, -0.89, 15.9], [-3.04, 5.28, 17.04], [-1.52, 6.18, 18.19], [-6.1, -3.49, 31.46], [-3.04, 5.32, 30.59], [-3.81, -3.06, 29.9], [-3.05, 5.32, 28.25], [-3.81, -3.06, 27.42], [-6.09, -3.5, 26.6], [-3.81, -3.06, 25.03], [-6.1, -3.51, 24.22], [-3.05, 5.31, 23.52], [-6.1, -3.51, 21.84], [-5.98, 2.69, 21.14], [-4.52, 4.4, 19.28], [-3.81, 3.11, 31.46], [-5.33, -1.29, 30.59], [-1.52, 3.55, 29.9], [-5.33, -1.29, 28.25], [-1.52, 3.55, 27.42], [-3.81, 3.11, 26.6], [-1.51, 3.55, 25.03], [-3.79, 3.11, 24.23], [-5.34, -1.28, 23.54], [-3.72, 3.09, 21.81], [-2.33, 1.22, 21.14], [-1.54, 4.45, 19.29], [-6.86, 0.47, 31.46], [-2.28, 1.35, 30.59], [-4.57, 0.9, 29.9], [-2.28, 1.35, 28.25], [-4.57, 0.91, 27.42], [-6.86, 0.47, 26.6], [-4.57, 0.91, 25.03], [-6.88, 0.48, 24.23], [-2.3, 1.34, 23.53], [-6.91, 0.55, 21.81], [-5.43, -1.21, 21.15], [-4.58, 0.89, 20.32], [-3.04, -0.85, 31.46], [-6.09, 2.67, 30.59], [-0.75, -0.42, 29.9], [-6.1, 2.67, 28.25], [-0.75, -0.41, 27.42], [-3.04, -0.85, 26.6], [-0.76, -0.41, 25.03], [-3.05, -0.88, 24.23], [-6.09, 2.66, 23.52], [-3.11, -0.94, 21.81], [-3.06, 5.31, 21.11], [-1.54, -0.92, 19.28]], "largest_force_eV_per_A": 0.024}, "notes_on_the_results": {"warnings": ["The joined cell has rearranged, moving an atom of H in PrH₂ by 1.4 Å, and another search could end elsewhere."]}, "run_times": ["structure search with the learned potential PET-MAD and D3 (104 atoms): 109 s on 16 vCPUs (Intel Xeon).", "r²SCAN+rVV10 relaxation of a slab in our DFT code, 5 runs (48 to 104 atoms): 35 to 273 s each on 16 vCPUs (Intel Xeon).", "r²SCAN+rVV10 single point of a slab in our DFT code, 5 runs (48 to 104 atoms): 61 to 275 s each on 16 vCPUs (AMD EPYC, Intel Xeon)."]}